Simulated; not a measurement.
{"formula": "Mn4AlGeC2", "space_group": "P-6m2", "property": "electric field gradients and quadrupole couplings", "method": {"name": "r²SCAN", "program": "dft", "known_error": "In our tests on 74 crystals, none a known magnet or with a U, 83 quadrupole couplings lay typically 10% from the measured ones, but small ones can be far off, and in four salts with nearly degenerate d orbitals Fe's Mössbauer splittings were mostly 1.6 to 3 times too large."}, "notes": ["The gradients are for atoms at rest. Vzz is the tensor's principal value of largest size. A coupling is the size of eQVzz/h, for the isotope's tabulated quadrupole moment Q (Stone, IAEA, INDC(NDS)-0833, 2021). A site's number counts its element's sites in the structure's order.", "The gradients are those of the magnetic state, whose order, uneven filling of the orbitals or slight distortion can give a site a gradient or an asymmetry that the structure's symmetry forbids. Where it makes a site's atoms differ, the largest is given. An NQR line leaves out the hyperfine field of that order, which would split it.", "The remaining notes are on the crystal's structure and ground state.", "r²SCAN can give a metal moments that are too large, or that the real one lacks, and can choose the wrong order."], "caution": "Some of these results are doubtful; see the notes after them.", "values": {"sites": {"Mn1": {"Vzz_1e21_V_per_m2": -2.11, "asymmetry": 0.0, "isotope": "55Mn", "quadrupole_coupling_size_MHz": 16.9, "highest_NQR_line_MHz": 5.06}, "Mn2": {"Vzz_1e21_V_per_m2": -0.99, "asymmetry": 0.0, "isotope": "55Mn", "quadrupole_coupling_size_MHz": 7.93, "highest_NQR_line_MHz": 2.38}, "Al": {"Vzz_1e21_V_per_m2": -2.57, "asymmetry": 0.0, "Vzz_axis": "along c", "isotope": "27Al", "quadrupole_coupling_size_MHz": 9.11, "highest_NQR_line_MHz": 2.73}, "Ge": {"Vzz_1e21_V_per_m2": -15.4, "asymmetry": 0.0, "isotope": "73Ge", "quadrupole_coupling_size_MHz": 72.8, "highest_NQR_line_MHz": 12.1}, "C": {"Vzz_1e21_V_per_m2": 0.45, "asymmetry": 0.0}}}, "structure": {"cell": {"a": 2.874, "c": 12.496}, "sites": [["Mn", "2g", 0, 0, 0.3416], ["Mn", "2h", "1/3", "2/3", 0.1681], ["Al", "1a", 0, 0, 0], ["Ge", "1d", "1/3", "2/3", 0.5], ["C", "2i", "2/3", "1/3", 0.2529]], "relaxed_in": "r²SCAN", "starting_structure": "a calculated one, made by putting other elements into a structure from the Materials Project or the Crystallography Open Database and relaxing it with the learned potential PET-OMat"}, "ground_state": {"method": "r²SCAN", "program": "dft", "energy_above_hull_meV_per_atom": 56, "magnetic_order": "antiferromagnetic"}, "notes_on_the_results": {"notes": ["By Löwdin's projections, Al's p orbital along the axis of Vzz holds 0.98 electrons, and the two across it 0.73 each on average. These counts move charge from anions to cations, so they compare only between sites with like neighbours, and to about 0.03 electron. In our tests such counts followed large changes of a gradient, but not always those of about 10%.", "At Mn1, Mn2, Ge and C, a coarser mesh of k-points may change the gradient by up to a quarter, or by 0.04 × 10²¹ V/m² where it is small."]}, "run_times": {"this_property": ["r²SCAN single point with electric field gradients, 2 runs (8 atoms, spin-polarised): 42 s (2,420 k-points) and 78 s (5,488 k-points) on 16 vCPUs (AMD EPYC).", "r²SCAN single point (8 atoms, 1,156 k-points, spin-polarised): 33 s on 16 vCPUs (AMD EPYC).", "Together these used 41 vCPU-minutes."]}}